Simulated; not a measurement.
{"formula": "Na2Pb(CO3)2", "space_group": "R-3", "property": "refractive index and optical absorption", "method": {"name": "r²SCAN by independent particles, moved to HSE06's gap, without excitons, local fields, phonons or spin–orbit coupling", "program": "dft", "known_error": "In our tests on 54 crystals with direct gaps over 1.2 eV, it missed the refractive index measured below the gap by 3% on average, while Abbe numbers were about a quarter too high, and absorption near the edge was often only half the measured."}, "notes": ["Local fields, which are strong in a molecule or a molecular ion, would lower the index most along its bonds, and can halve the birefringence, though they hardly changed a carbonate's. If p, d or f levels of Pb form a band edge, spin–orbit coupling mixes them, which can brighten a weak or forbidden transition, though not one that parity forbids, and can shrink the spread between polarisations.", "The onsets share the error of HSE06's gap. In our tests on 56 compounds of Tl, Pb or Bi, HSE06 without spin–orbit coupling missed the measured gap by 0.5 eV on average, and was usually too wide.", "Coordinates of k are in the reciprocal axes of the conventional cell.", "The remaining notes are on the crystal's structure and ground state.", "The gap in r²SCAN is typically 20 to 30% too narrow, by our tests.", "With spin–orbit coupling a gap in r²SCAN is usually too narrow, so it needn't be nearer the real one than the gap without."], "caution": "Some of these results are doubtful; see the notes after them.", "values": {"refractive_index_at_long_wavelengths": 1.73, "electronic_permittivity": 3.0, "refractive_index_at_589_nm": 1.77, "refractive_index_at_589_nm_by_polarisation": {"across c": 1.82, "along c": 1.66}, "birefringence_at_long_wavelengths": 0.143, "birefringence_at_589_nm": 0.158, "abbe_number": 32, "onset_of_direct_absorption_at_1_per_μm_eV": 4.91, "onset_above_band_gap_eV": 0.18, "onset_of_direct_absorption_at_10_per_μm_eV": 5.06, "direct_absorption_at_589_nm_per_μm": 0, "efficiency_of_an_ideal_solar_cell_0.5_μm_thick_by_direct_absorption_percent": 0.0}, "structure": {"cell": {"a": 5.106, "c": 18.986}, "sites": [["Na", "6c", 0, 0, 0.1825], ["Pb", "3a", 0, 0, 0], ["C", "6c", 0, 0, 0.4241], ["O", "18f", 0.0245, 0.264, 0.5755]], "relaxed_in": "r²SCAN", "starting_structure": "a calculated one, made by putting other elements into a structure from the Materials Project or the Crystallography Open Database and relaxing it with the learned potential PET-OMat"}, "ground_state": {"method": "r²SCAN", "program": "dft", "energy_above_hull_meV_per_atom": 27, "magnetic_order": "none"}, "notes_on_the_results": {"notes": ["Every transition is moved up by 0.96 eV, which makes the least direct gap 4.91 eV, as in HSE06. The band gap in HSE06 is 4.73 eV, and without phonons nothing is absorbed between the two.", "The transition across r²SCAN's least direct gap, at the zone-boundary point k = (0.5, 0, 0.5), is weak: its Kane energy 2|p|²/m is 0.79 eV, as a mean over polarisations (1.1 across c and 0.08 along c). The first transition at that point whose mean Kane energy is 1 eV or more lies 0.50 eV higher.", "Some polarisation reaches 1 per μm at 4.91 eV, and at 5.18 eV all of them do, a spread of 0.27 eV. By axis, it is first reached at 4.91 eV across c and 5.18 eV along c.", "Up to 12 eV, the mean ε₂, smoothed by 0.1 eV, has peaks of 2.1 at 5.6 eV and 4.9 at 8.4 eV.", "Spin–orbit coupling, which is left out, narrows the least direct gap by 0.34 eV, and may move the onsets by as much."]}, "run_times": {"this_property": ["HSE06 single point with band energies (11 atoms, 49 k-points, bands at 3 k-points): 12 s on 16 vCPUs (Intel Xeon).", "r²SCAN single point with independent-particle optics (11 atoms, 196 k-points, 70 bands, k·p interpolation between the k-points): 54 s on 4 vCPUs (Intel Xeon).", "r²SCAN single point with independent-particle optics (11 atoms, 196 k-points, 1 k-point for the optics, 20 empty bands): 18 s on 4 vCPUs (Intel Xeon).", "Together these used 8.0 vCPU-minutes."]}}